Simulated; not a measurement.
{"formula": "C4H12Cu3N20", "space_group": "P-1", "property": "electric field gradients and quadrupole couplings", "method": {"name": "r²SCAN+rVV10", "program": "dft", "known_error": "In our tests on 74 crystals, none a known magnet or with a U, 83 quadrupole couplings lay typically 10% from the measured ones, but small ones can be far off, and in four salts with nearly degenerate d orbitals Fe's Mössbauer splittings were mostly 1.6 to 3 times too large."}, "notes": ["The gradients are for atoms at rest. Vzz is the tensor's principal value of largest size. A coupling is the size of eQVzz/h, for the isotope's tabulated quadrupole moment Q (Stone, IAEA, INDC(NDS)-0833, 2021). A site's number counts its element's sites in the structure's order.", "The gradients are those of the magnetic state, whose order, uneven filling of the orbitals or slight distortion can give a site a gradient or an asymmetry that the structure's symmetry forbids. Where it makes a site's atoms differ, the largest is given. An NQR line leaves out the hyperfine field of that order, which would split it.", "Our tests had no ²H, and no ¹⁴N in a molecule. Where water or a CH₃, NH₃ or NH₄ group turns, a measured coupling is an average, and can be far smaller.", "The remaining notes are on the crystal's structure and ground state.", "r²SCAN makes azides too stable beside N₂. So an azide can seem stable though the real one would release energy by giving off N₂.", "Without a U, the gap in r²SCAN+rVV10 of a compound with moments on an open d shell can be several times too narrow.", "r²SCAN+rVV10 can choose the wrong magnetic order, or give one to a crystal that really has none."], "caution": "The crystal's structure or ground state is in some doubt; see the notes after the results.", "structure": {"cell": {"a": 8.387, "b": 10.342, "c": 11.311, "alpha": 104.28, "beta": 106.37, "gamma": 112.49}, "sites": [["Cu", "2i", 0.0173, 0.3171, 0.2983], ["Cu", "2i", 0.133, 0.4204, 0.0735], ["Cu", "2i", 0.2502, 0.5848, 0.8977], ["C", "2i", 0.0486, 0.0553, 0.3267], ["C", "2i", 0.0816, 0.9202, 0.6119], ["C", "2i", 0.2992, 0.8188, 0.6183], ["C", "2i", 0.3226, 0.975, 0.825], ["N", "2i", 0.0256, 0.4125, 0.8889], ["N", "2i", 0.086, 0.7002, 0.2136], ["N", "2i", 0.114, 0.7403, 0.9447], ["N", "2i", 0.1048, 0.5496, 0.7049], ["N", "2i", 0.1533, 0.503, 0.621], ["N", "2i", 0.1497, 0.1927, 0.3037], ["N", "2i", 0.1961, 0.8034, 0.3115], ["N", "2i", 0.1795, 0.8629, 0.0341], ["N", "2i", 0.1898, 0.8598, 0.6874], ["N", "2i", 0.2, 0.4562, 0.5414], ["N", "2i", 0.2315, 0.4665, 0.27], ["N", "2i", 0.2127, 0.2375, 0.0153], ["N", "2i", 0.2421, 0.9809, 0.1175], ["N", "2i", 0.3256, 0.3475, 0.7904], ["N", "2i", 0.3685, 0.5811, 0.3585], ["N", "2i", 0.362, 0.5993, 0.0875], ["N", "2i", 0.3683, 0.259, 0.0577], ["N", "2i", 0.4789, 0.73, 0.8982], ["N", "2i", 0.4994, 0.6894, 0.4433], ["N", "2i", 0.478, 0.3749, 0.8515], ["H", "2i", -0.0006, 0.8361, 0.5079], ["H", "2i", 0.0308, 0.0435, 0.7691], ["H", "2i", 0.1501, 0.0346, 0.3929], ["H", "2i", 0.1815, 0.0273, 0.613], ["H", "2i", 0.1742, 0.1629, 0.2205], ["H", "2i", 0.2029, 0.7288, 0.5186], ["H", "2i", 0.2446, 1.005, 0.8788], ["H", "2i", 0.2796, 0.263, 0.3832], ["H", "2i", 0.3849, 0.7818, 0.678], ["H", "2i", 0.3941, 0.9181, 0.6071], ["H", "2i", 0.4008, 0.9276, 0.8769], ["H", "2i", 0.4235, 0.0778, 0.8211]], "relaxed_in": "r²SCAN+rVV10", "starting_structure": "a measured one from the Crystallography Open Database"}, "values": {"sites": {"Cu1": {"Vzz_1e21_V_per_m2": -8.77, "asymmetry": 0.13, "Vzz_axis": "at 86° to its shortest bond (to N)", "isotope": "63Cu", "quadrupole_coupling_size_MHz": 46.7, "highest_NQR_line_MHz": 23.4}, "Cu2": {"Vzz_1e21_V_per_m2": -12.5, "asymmetry": 0.25, "Vzz_axis": "at 81° to its shortest bond (to N)", "isotope": "63Cu", "quadrupole_coupling_size_MHz": 66.4, "highest_NQR_line_MHz": 33.6}, "Cu3": {"Vzz_1e21_V_per_m2": -9.81, "asymmetry": 0.22, "Vzz_axis": "at 89° to its shortest bond (to N)", "isotope": "63Cu", "quadrupole_coupling_size_MHz": 52.2, "highest_NQR_line_MHz": 26.3}, "C1": {"Vzz_1e21_V_per_m2": 3.06, "asymmetry": 0.37}, "C2": {"Vzz_1e21_V_per_m2": 2.89, "asymmetry": 0.17}, "C3": {"Vzz_1e21_V_per_m2": 3.17, "asymmetry": 0.13}, "C4": {"Vzz_1e21_V_per_m2": 3.12, "asymmetry": 0.19}, "N1": {"Vzz_1e21_V_per_m2": 7.46, "asymmetry": 0.31, "isotope": "14N", "quadrupole_coupling_size_MHz": 3.69, "highest_NQR_line_MHz": 3.05}, "N2": {"Vzz_1e21_V_per_m2": -0.62, "asymmetry": 0.24, "isotope": "14N", "quadrupole_coupling_size_MHz": 0.308, "highest_NQR_line_MHz": 0.249}, "N3": {"Vzz_1e21_V_per_m2": 6.64, "asymmetry": 0.38, "isotope": "14N", "quadrupole_coupling_size_MHz": 3.28, "highest_NQR_line_MHz": 2.77}, "N4": {"Vzz_1e21_V_per_m2": 6.6, "asymmetry": 0.51, "isotope": "14N", "quadrupole_coupling_size_MHz": 3.26, "highest_NQR_line_MHz": 2.86}, "N5": {"Vzz_1e21_V_per_m2": -0.6, "asymmetry": 0.48, "isotope": "14N", "quadrupole_coupling_size_MHz": 0.298, "highest_NQR_line_MHz": 0.259}, "N6": {"Vzz_1e21_V_per_m2": -5.17, "asymmetry": 0.49, "isotope": "14N", "quadrupole_coupling_size_MHz": 2.56, "highest_NQR_line_MHz": 2.23}, "N7": {"Vzz_1e21_V_per_m2": 2.37, "asymmetry": 0.61, "isotope": "14N", "quadrupole_coupling_size_MHz": 1.17, "highest_NQR_line_MHz": 1.06}, "N8": {"Vzz_1e21_V_per_m2": -0.76, "asymmetry": 0.35, "isotope": "14N", "quadrupole_coupling_size_MHz": 0.377, "highest_NQR_line_MHz": 0.316}, "N9": {"Vzz_1e21_V_per_m2": -6.19, "asymmetry": 0.07, "isotope": "14N", "quadrupole_coupling_size_MHz": 3.06, "highest_NQR_line_MHz": 2.35}, "N10": {"Vzz_1e21_V_per_m2": -3.06, "asymmetry": 0.29, "isotope": "14N", "quadrupole_coupling_size_MHz": 1.51, "highest_NQR_line_MHz": 1.24}, "N11": {"Vzz_1e21_V_per_m2": 7.05, "asymmetry": 0.5, "isotope": "14N", "quadrupole_coupling_size_MHz": 3.48, "highest_NQR_line_MHz": 3.05}, "N12": {"Vzz_1e21_V_per_m2": -3.1, "asymmetry": 0.72, "isotope": "14N", "quadrupole_coupling_size_MHz": 1.53, "highest_NQR_line_MHz": 1.43}, "N13": {"Vzz_1e21_V_per_m2": -2.11, "asymmetry": 0.51, "isotope": "14N", "quadrupole_coupling_size_MHz": 1.04, "highest_NQR_line_MHz": 0.915}, "N14": {"Vzz_1e21_V_per_m2": -2.17, "asymmetry": 0.62, "isotope": "14N", "quadrupole_coupling_size_MHz": 1.07, "highest_NQR_line_MHz": 0.971}, "N15": {"Vzz_1e21_V_per_m2": -0.66, "asymmetry": 0.27, "isotope": "14N", "quadrupole_coupling_size_MHz": 0.326, "highest_NQR_line_MHz": 0.267}, "N16": {"Vzz_1e21_V_per_m2": 7.0, "asymmetry": 0.29, "isotope": "14N", "quadrupole_coupling_size_MHz": 3.46, "highest_NQR_line_MHz": 2.85}, "N17": {"Vzz_1e21_V_per_m2": -0.91, "asymmetry": 0.59, "isotope": "14N", "quadrupole_coupling_size_MHz": 0.451, "highest_NQR_line_MHz": 0.404}, "N18": {"Vzz_1e21_V_per_m2": 5.31, "asymmetry": 0.36, "isotope": "14N", "quadrupole_coupling_size_MHz": 2.62, "highest_NQR_line_MHz": 2.2}, "N19": {"Vzz_1e21_V_per_m2": -3.13, "asymmetry": 0.61, "isotope": "14N", "quadrupole_coupling_size_MHz": 1.55, "highest_NQR_line_MHz": 1.4}, "N20": {"Vzz_1e21_V_per_m2": -0.67, "asymmetry": 0.17, "isotope": "14N", "quadrupole_coupling_size_MHz": 0.333, "highest_NQR_line_MHz": 0.264}, "H1": {"Vzz_1e21_V_per_m2": 2.65, "asymmetry": 0.07, "isotope": "2H", "quadrupole_coupling_size_MHz": 0.183, "highest_NQR_line_MHz": 0.141}, "H2": {"Vzz_1e21_V_per_m2": 2.65, "asymmetry": 0.05, "isotope": "2H", "quadrupole_coupling_size_MHz": 0.183, "highest_NQR_line_MHz": 0.14}, "H3": {"Vzz_1e21_V_per_m2": 2.71, "asymmetry": 0.06, "isotope": "2H", "quadrupole_coupling_size_MHz": 0.187, "highest_NQR_line_MHz": 0.143}, "H4": {"Vzz_1e21_V_per_m2": 2.61, "asymmetry": 0.06, "isotope": "2H", "quadrupole_coupling_size_MHz": 0.18, "highest_NQR_line_MHz": 0.138}, "H5": {"Vzz_1e21_V_per_m2": 3.39, "asymmetry": 0.1, "isotope": "2H", "quadrupole_coupling_size_MHz": 0.234, "highest_NQR_line_MHz": 0.181}, "H6": {"Vzz_1e21_V_per_m2": 2.8, "asymmetry": 0.07, "isotope": "2H", "quadrupole_coupling_size_MHz": 0.193, "highest_NQR_line_MHz": 0.148}, "H7": {"Vzz_1e21_V_per_m2": 2.79, "asymmetry": 0.07, "isotope": "2H", "quadrupole_coupling_size_MHz": 0.193, "highest_NQR_line_MHz": 0.148}, "H8": {"Vzz_1e21_V_per_m2": 3.25, "asymmetry": 0.09, "isotope": "2H", "quadrupole_coupling_size_MHz": 0.225, "highest_NQR_line_MHz": 0.173}, "H9": {"Vzz_1e21_V_per_m2": 2.73, "asymmetry": 0.06, "isotope": "2H", "quadrupole_coupling_size_MHz": 0.189, "highest_NQR_line_MHz": 0.144}, "H10": {"Vzz_1e21_V_per_m2": 2.66, "asymmetry": 0.08, "isotope": "2H", "quadrupole_coupling_size_MHz": 0.183, "highest_NQR_line_MHz": 0.141}, "H11": {"Vzz_1e21_V_per_m2": 2.68, "asymmetry": 0.07, "isotope": "2H", "quadrupole_coupling_size_MHz": 0.186, "highest_NQR_line_MHz": 0.142}, "H12": {"Vzz_1e21_V_per_m2": 2.65, "asymmetry": 0.07, "isotope": "2H", "quadrupole_coupling_size_MHz": 0.183, "highest_NQR_line_MHz": 0.14}}}, "ground_state": {"method": "r²SCAN+rVV10", "program": "dft", "energy_above_hull_meV_per_atom": 399, "magnetic_order": "ferromagnetic", "kind_of_order_is_decided_in_this_method": false}, "notes_on_the_results": {"notes": ["By Löwdin's projections, Cu1's d orbitals hold 9.37 electrons, and dxy + dx²−y² − (dxz + dyz)/2 − dz² is −0.50, with z along the axis of Vzz; Cu2's d orbitals hold 9.35 electrons, and dxy + dx²−y² − (dxz + dyz)/2 − dz² is −0.50, with z along the axis of Vzz; Cu3's d orbitals hold 9.37 electrons, and dxy + dx²−y² − (dxz + dyz)/2 − dz² is −0.50, with z along the axis of Vzz. These counts move charge from anions to cations, so they compare only between sites with like neighbours, and to about 0.03 electron. A positive imbalance makes Vzz more positive, but uneven p orbitals, which aren't counted, often outweigh it.", "The remaining notes are on the crystal's structure and ground state.", "Its volume ends 7% smaller than in the measured structure from which it began. The calculation leaves out thermal and zero-point expansion.", "The magnetic order is undecided, since the lowest states are too close to rank with confidence.", "The gap depends on the order: in r²SCAN+rVV10 and on the same k-points, another state, with opposed spins and no net moment, has a gap that is 0.13 eV wider."]}, "run_times": {"this_property": ["r²SCAN+rVV10 single point with electric field gradients (78 atoms, 64 k-points, spin-polarised): 3.5 min on 16 vCPUs (AMD EPYC).", "r²SCAN+rVV10 single point (78 atoms, 64 k-points, spin-polarised): 4.2 min on 16 vCPUs (AMD EPYC).", "Together these used 2.1 vCPU-hours."]}}